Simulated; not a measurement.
{"formula": "Cs7Fe4F15", "space_group": "P2_1/c", "property": "a calculation that gave no result", "of": {"calculation": "magnetocrystalline anisotropy", "settings": {"functional": "r2SCAN", "self-consistent": false}}, "method": {"name": "magnetocrystalline anisotropy, for the crystal as relaxed in r²SCAN+U (U = 2.5 eV on Fe)", "program": "dft"}, "notes": ["The remaining notes are on the crystal's structure and ground state.", "In our tests on five chlorides and bromides, the gap in r²SCAN with a U was up to 1.5 eV too narrow. We have tested no fluoride, whose gap may be several eV too narrow.", "r²SCAN+U can choose the wrong magnetic order, or give one to a crystal that really has none."], "structure": {"cell": {"a": 7.822, "b": 11.065, "c": 11.89, "beta": 92.39}, "sites": [["Cs", "2a", 0, 0, 0], ["Cs", "4e", 0.1582, 0.1511, 0.3039], ["Cs", "4e", 0.3281, 0.0021, 0.6686], ["Cs", "4e", 0.4996, 0.1805, 0.0275], ["Fe", "4e", 0.0771, 0.6647, 0.929], ["Fe", "4e", 0.2634, 0.672, 0.7271], ["F", "2c", 0, 0, 0.5], ["F", "4e", 0.0248, 0.6031, 0.7546], ["F", "4e", 0.1499, 0.2366, 0.5598], ["F", "4e", 0.1706, 0.7362, 0.0825], ["F", "4e", 0.1739, 0.6834, 0.3351], ["F", "4e", 0.3105, 0.591, 0.8972], ["F", "4e", 0.3365, 0.5204, 0.6408], ["F", "4e", 0.4933, 0.7439, 0.726]], "relaxed_in": "r²SCAN+U (U = 2.5 eV on Fe)", "starting_structure": "a measured one from the Crystallography Open Database"}, "ground_state": {"method": "r²SCAN+U", "program": "dft", "energy_above_hull_meV_per_atom": 9, "magnetic_order": "antiferromagnetic"}, "notes_on_the_results": {"notes": ["The anisotropy is not settled, since the spins' response to spin–orbit coupling comes out unstable. An unstable response may be the method's fault, or the calculated collinear order may be no minimum."]}, "run_times": {"this_calculation": ["r²SCAN single point with force-theorem magnetic anisotropy, stopped by an error, 3 runs (52 atoms, 12 k-points, spin-polarised): 7.4 to 19 min each on 16 vCPUs, summing to 38 min."]}}